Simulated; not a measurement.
{"material": "amorphous Ga₆₃Zn₃₂Sn₅ oxide", "nominal_atomic_percent": {"Ga": 26.64, "O": 57.72, "Sn": 2.11, "Zn": 13.53}, "how_its_cells_were_made": "The learned potential PET-MAD-S 1.6 cooled 6 melts of about 97 atoms (starting temperature 2800 to 3100 K) at 61 to 69 K/ps, with its pressure corrected to DFT's, to 45% of their starting temperature, and then to 300 K in a few ps. VASP, in r²SCAN+rVV10 without spin, then relaxed each glass's atoms and volume at 0 K. Springs kept the hot anions from pairing. So fast a quench leaves more disorder than a real glass has, and the composition may really crystallise or unmix.", "cell": "Number 4 of 6. One cell's values scatter about the glass's.", "atoms_in_the_cell": {"Ga": 26, "O": 56, "Sn": 2, "Zn": 13}, "structure": {"method": "A learned potential's quench, last relaxed in r²SCAN+rVV10 by our DFT code.", "cubic_cell_side_angstrom": 10.523, "positions_angstrom": {"Ga": [[1.66, 0.17, 5.93], [6.26, 1.53, 7.91], [6.45, 5.3, 3.04], [7.74, 10.15, 5.56], [9.5, 4.39, 3.5], [6.94, 10.28, 2.49], [2.5, 0.91, 2.19], [0.85, 0.49, 9.14], [5.74, 4.4, 10.4], [5.27, 7.62, 1.39], [6.09, 7.58, 5.58], [3.13, 4.47, 7.0], [3.4, 2.34, 9.82], [4.2, 2.9, 3.93], [5.91, 4.42, 6.37], [8.19, 3.71, 8.59], [0.46, 6.06, 0.82], [2.34, 8.68, 0.2], [10.47, 5.01, 6.51], [3.04, 7.96, 6.01], [1.11, 3.77, 8.74], [7.79, 2.84, 1.59], [8.35, 0.89, 10.09], [3.18, 5.02, 1.58], [0.32, 3.04, 0.87], [7.49, 9.18, 8.18]], "O": [[3.7, 1.19, 3.61], [0.28, 4.55, 4.76], [6.4, 7.63, 7.45], [1.0, 7.55, 10.24], [4.71, 1.13, 8.95], [5.83, 5.84, 4.96], [4.65, 5.36, 7.63], [3.05, 4.06, 3.11], [6.44, 10.37, 6.96], [9.09, 2.48, 0.32], [8.24, 7.87, 9.31], [9.61, 6.55, 6.66], [6.44, 3.2, 9.28], [8.64, 2.75, 3.24], [2.12, 9.58, 1.85], [1.9, 6.29, 2.03], [5.51, 9.44, 1.67], [8.19, 1.76, 8.34], [9.88, 10.37, 9.98], [8.66, 9.65, 2.62], [7.54, 8.37, 4.77], [2.33, 10.01, 9.44], [8.81, 1.15, 5.23], [8.8, 5.14, 9.58], [5.96, 6.24, 10.15], [1.24, 2.14, 9.89], [10.21, 4.55, 1.86], [3.63, 8.21, 7.76], [6.92, 4.42, 1.34], [0.72, 0.87, 7.34], [3.42, 0.34, 6.29], [3.95, 4.09, 0.16], [6.96, 10.28, 9.62], [1.47, 8.84, 6.04], [1.18, 4.55, 10.43], [1.53, 5.18, 7.48], [10.05, 3.52, 7.64], [5.96, 3.48, 3.6], [0.99, 0.26, 4.23], [6.48, 0.36, 4.19], [2.83, 3.11, 8.23], [4.56, 8.46, 5.03], [4.67, 6.05, 2.32], [4.02, 7.85, 10.49], [6.21, 2.57, 6.36], [2.59, 6.36, 5.27], [8.89, 9.46, 6.93], [0.87, 1.84, 2.15], [7.01, 1.2, 1.26], [6.93, 7.08, 2.06], [8.22, 5.67, 3.71], [9.48, 7.15, 1.3], [7.53, 4.77, 7.16], [3.67, 1.35, 0.82], [4.07, 3.89, 5.56], [10.45, 7.68, 3.99]], "Sn": [[8.61, 7.66, 3.11], [4.87, 7.04, 8.7]], "Zn": [[7.94, 6.34, 0.29], [10.19, 8.24, 6.16], [3.72, 10.21, 8.05], [9.81, 8.46, 10.25], [0.95, 9.1, 3.28], [1.23, 6.1, 3.89], [5.32, 0.34, 0.24], [3.96, 5.6, 4.23], [10.03, 1.28, 3.57], [8.3, 6.39, 8.03], [4.66, 10.47, 4.87], [7.15, 2.25, 4.66], [9.54, 1.61, 6.94]]}}, "density": {"method": "The volume that VASP's r²SCAN+rVV10 gave after the learned potential's quench.", "known_error": "It was 4% from the measured density (root mean square) in 45 oxide glasses and dense films.", "g_per_cm3": 5.41}, "thermal_conductivity": {"method": "Calculated by the harmonic theory of Allen and Feldman, in r²SCAN+rVV10 without spin, by our plane-wave PAW DFT code. That relaxed the cell's atoms again at its volume, to 0.003 eV/Å, and found its force constants by perturbation theory, at 500 eV and Γ. They were interpolated to 4×4×4 wavevectors, with the long-ranged forces of the Born charges. A mode's diffusivity sums its couplings to the others by the heat flux, and we gave that sum's delta function a Gaussian's standard deviation of 1.1 meV, which is four spacings of the lower half of the modes. The modes have Bose–Einstein statistics, and the structure is frozen at every temperature. Anharmonicity, the long free paths of sound waves, any electrons' heat and a film's interfaces are left out.", "known_error": "It usually reads low, and it failed its check on films. For about 55 bulk oxide glasses at room temperature, it gave a median 0.8 of the measured value, and 0.65 to 1.1 for eight in ten. About a quarter of those were measured as diffusivities, which we multiplied by our own heat capacities. For 19 oxide and nitride films the median was 0.8 too, but that range was 0.5 to 1.6, and it predicted the changes between one laboratory's films no better than assuming none. In–Zn and In–Ga–Zn oxides read 0.45 to 0.75, and no oxide of Hf or Zr could be checked. Other temperatures are nearly unchecked, and the cold values can be much lower still, as Si₃N₄'s was at 100 K.", "at_300_k_w_per_m_k": 0.849, "along_x_y_and_z_at_300_k_w_per_m_k": [0.852, 0.864, 0.832], "by_temperature_w_per_m_k": {"100 K": 0.475, "150 K": 0.629, "200 K": 0.731, "250 K": 0.801, "300 K": 0.849, "400 K": 0.909, "500 K": 0.943, "600 K": 0.962}}, "dielectric_response": {"method": "Perturbation theory in r²SCAN+rVV10 by our DFT code, on a shifted 2×2×2 mesh, with the ions' part from the harmonic modes at Γ. One soft mode can dominate that part in a cell.", "known_error": "These weren't themselves checked against measurements. In 356 oxide cells both constants were a median 2% above those of a method in VASP, whose static constant erred by about 25% against measured oxides. That one was 1.6 to 1.8 times too high for five of nine films with much La or Zr, and only 0.4 to 0.6 of the four highest measured constants, those of Nb₂O₅, SrTa₂O₆, LaLuO₃ and a bismuth borate.", "electronic_dielectric_constant": 3.74, "static_dielectric_constant": 11.3, "mean_born_charges_e": {"Ga": 2.92, "O": -1.99, "Sn": 3.87, "Zn": 2.13}}, "run_times": ["r²SCAN+rVV10 relaxation, perturbation theory with a field and Allen–Feldman sums in our DFT code (97 atoms): 575 s on 16 vCPUs (AMD EPYC)."]}